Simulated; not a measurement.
{"material": "amorphous As₁₉Se₈₁", "family": "selector and phase-change alloys", "design": {"base": "Se", "second": "As", "second_percent": 19, "third": null, "third_percent": 0, "fourth": null, "fourth_percent": 0}, "nominal_atomic_percent": {"As": 19.0, "Se": 81.0}, "method": "One cell of this glass, which learned potentials quenched from the melt and DFT then relaxed. One cell's values scatter about the glass's. The melts were cooled under a load, which was chosen to bring six trial glasses near their measured densities. So fast a quench leaves more disorder than a real glass has, and the composition may really crystallise or unmix. VASP then calculated the cells in r²SCAN+rVV10 at one k-point, without spin. A cell counts as relaxed if no force is over 0.15 eV/Å. A learned potential proposes how the ions follow a strain or a field, and directions in which it slides are pinned. That can leave one cell's modulus a fifth too high. The moduli are Voigt's averages, an upper bound. Neighbours are counted within 0.4 Å of the sum of their covalent radii but not across four-membered rings, and their means are over the atoms. The mean bond length averages each kind of bond's median. The formation energy is from the elements' crystals and molecules, whose runs had their own cutoff and k-meshes, with no correction. The electrons' responses are plain r²SCAN's. The spectrum is of independent electrons on a finer mesh, with the empty bands raised by HSE06's shift. Tauc's line is fitted where α is 100,000 to 400,000 per cm. The index is at 1550 nm, from that spectrum alone. The index leaves out the defects' absorption, below the Tauc gap or under 0.25 eV in r²SCAN. A nearly gapless cell's index can be a fifth from the others'.", "check_against_measurements": {"summary": "Against measurements on chalcogenide films and glasses, this method's mean error, and its root-mean-square error in a change, were: density 3% low and 4% (32 cases, and 1 with no value); Young's modulus 14% low and 20% (32 cases); index 7% high and 11% (18 cases); dielectric constant κ 4% high and 24% (8 cases, and 2 with no value); Tauc gap 22% low and 29% (27 cases). Over amorphous materials of all sorts, they were 1% high and 2% for 50 bond lengths, and 1% high and 13% for 53 coordination numbers. Between like materials the Tauc gap did no better than predicting no change. There were too few cases to judge dielectric constant κ. No formation energy or thermal conductivity was compared.", "properties": {"density": {"bar": "met", "least_change_taken_as_resolved": "10%"}, "Young's modulus": {"bar": "missed, with an error in a change of 20%, against a bar of 13% and 44% for predicting no change", "least_change_taken_as_resolved": "22%"}, "refractive index": {"bar": "missed, with an error in a change of 11%, against a bar of 3.5% and 22% for predicting no change", "least_change_taken_as_resolved": "13%"}, "mean bond length": {"bar": "missed, with an error in a change of 2.7% among films, against a bar of 2% and 22% for predicting no change", "least_change_taken_as_resolved": "4%"}, "mean coordination number": {"bar": "missed, with an error in a change of 13% (15% among films), against a bar of 10% and 69% for predicting no change", "least_change_taken_as_resolved": "17%"}}, "failed": {"Tauc gap, between like materials": "an error in a change of 29%, against a bar of 9% and 24% for predicting no change"}}, "atoms_in_the_cell": {"As": 20, "Se": 83}, "density_g_per_cm3": 4.348, "youngs_modulus_gpa": 14.652, "mean_coordination": 2.214, "mean_bond_length_angstrom": 2.392, "formation_energy_ev_per_atom": 0.038, "bulk_modulus_gpa": 12.375, "shear_modulus_gpa": 5.624, "failures": [], "structure_from_the_learned_potential": {"cubic_cell_side_angstrom": 14.506, "positions_angstrom": {"As": [[14.252, 7.536, 0.917], [0.542, 8.087, 5.858], [10.353, 4.269, 9.411], [13.376, 7.348, 11.673], [9.9, 10.505, 0.73], [1.82, 9.303, 2.991], [0.57, 13.644, 9.32], [3.837, 12.57, 7.162], [12.454, 13.411, 11.937], [4.575, 12.46, 12.309], [3.529, 1.825, 5.824], [11.56, 0.001, 6.573], [7.706, 12.479, 13.155], [11.978, 5.952, 6.394], [4.23, 4.527, 9.302], [5.226, 8.63, 1.64], [13.156, 10.507, 13.553], [4.069, 2.093, 11.97], [12.997, 3.186, 6.114], [4.481, 0.726, 2.845]], "Se": [[4.161, 12.888, 3.213], [2.614, 7.056, 6.601], [2.527, 1.944, 3.643], [3.305, 7.702, 0.51], [12.854, 12.509, 6.14], [1.043, 6.182, 11.915], [0.182, 5.369, 1.968], [13.352, 1.276, 7.524], [2.162, 14.031, 6.482], [2.506, 10.955, 8.505], [9.853, 7.668, 10.056], [9.737, 2.909, 7.651], [7.639, 7.497, 10.825], [6.218, 5.043, 1.624], [1.878, 1.148, 12.62], [6.321, 3.356, 9.228], [2.112, 7.372, 10.246], [2.779, 2.582, 8.957], [0.235, 0.947, 10.957], [3.324, 4.28, 0.507], [3.629, 8.815, 11.5], [5.922, 14.002, 13.685], [14.272, 12.645, 13.319], [11.928, 8.618, 6.364], [5.563, 0.718, 5.022], [12.969, 12.521, 9.742], [9.398, 5.383, 14.308], [8.744, 9.043, 13.583], [12.851, 8.166, 2.756], [12.762, 13.468, 2.641], [7.944, 1.837, 2.23], [11.113, 11.41, 12.571], [11.624, 2.553, 10.516], [12.418, 5.516, 8.645], [13.817, 8.908, 7.797], [9.662, 7.085, 4.275], [1.271, 11.287, 1.647], [1.13, 10.254, 5.104], [12.436, 7.141, 13.871], [0.92, 3.965, 8.582], [4.631, 4.278, 5.995], [7.541, 12.082, 7.041], [10.328, 9.896, 9.491], [7.703, 2.194, 13.072], [10.452, 13.72, 8.575], [0.765, 4.068, 6.221], [5.8, 12.5, 10.229], [4.134, 9.634, 3.547], [12.891, 3.869, 11.952], [12.67, 1.385, 0.07], [9.681, 11.241, 4.029], [6.668, 3.595, 6.859], [8.344, 12.369, 0.935], [6.035, 10.643, 12.96], [5.289, 6.703, 3.074], [8.438, 4.314, 12.422], [3.427, 12.117, 1.124], [0.916, 3.975, 0.264], [10.567, 0.3, 0.304], [10.07, 9.997, 7.182], [1.959, 12.064, 10.486], [14.142, 9.608, 11.515], [6.37, 3.287, 3.268], [8.88, 9.469, 2.698], [14.221, 13.464, 4.498], [9.495, 0.638, 12.762], [4.612, 14.047, 8.915], [12.098, 3.615, 14.171], [4.389, 8.609, 6.556], [12.497, 11.205, 2.212], [4.106, 4.478, 11.739], [8.273, 14.201, 7.795], [9.473, 1.466, 3.924], [13.105, 2.368, 3.823], [7.602, 12.207, 4.709], [2.508, 9.294, 13.462], [11.226, 6.352, 2.715], [11.019, 3.194, 3.255], [4.186, 2.197, 14.438], [9.71, 5.396, 6.058], [7.96, 7.19, 0.327], [5.104, 8.923, 8.741], [6.391, 6.88, 8.97]]}}, "structure_relaxed_by_dft": {"cubic_cell_side_angstrom": 14.542, "positions_angstrom": {"As": [[14.339, 7.507, 0.992], [0.545, 8.051, 5.848], [10.269, 4.282, 9.562], [13.419, 7.241, 11.74], [9.996, 10.787, 0.805], [1.785, 9.282, 2.982], [0.592, 13.741, 9.405], [3.778, 12.94, 7.212], [12.615, 13.585, 12.02], [4.634, 12.373, 12.268], [3.401, 1.585, 5.449], [11.547, 14.537, 6.564], [7.754, 12.592, 13.194], [11.814, 5.795, 6.362], [4.185, 4.67, 9.482], [5.186, 8.674, 1.574], [13.144, 10.518, 13.424], [4.09, 2.206, 12.035], [12.96, 3.191, 6.027], [4.667, 0.478, 2.656]], "Se": [[4.455, 12.68, 3.057], [2.593, 7.017, 6.745], [2.471, 1.482, 3.284], [3.26, 7.766, 0.42], [12.97, 12.607, 6.255], [1.115, 6.223, 11.99], [0.212, 5.31, 2.013], [13.164, 1.416, 7.645], [2.078, 0.15, 6.978], [2.392, 11.212, 8.283], [9.932, 7.693, 10.091], [9.541, 3.006, 7.776], [7.742, 7.685, 10.958], [6.255, 5.031, 1.501], [1.905, 1.232, 12.702], [6.185, 3.316, 9.237], [2.128, 7.399, 10.272], [2.602, 2.843, 9.197], [0.258, 1.019, 11.029], [3.344, 4.309, 0.57], [3.593, 8.983, 11.486], [5.884, 14.072, 13.56], [14.44, 12.573, 13.24], [11.866, 8.57, 6.245], [5.512, 0.559, 4.966], [12.973, 12.749, 9.762], [9.534, 5.548, 14.498], [9.17, 9.141, 13.707], [12.898, 8.092, 2.821], [13.158, 13.412, 2.667], [7.907, 1.805, 2.252], [11.16, 11.621, 12.471], [11.58, 2.532, 10.596], [12.277, 5.518, 8.632], [13.707, 8.79, 7.753], [9.656, 6.883, 4.162], [1.371, 11.292, 1.634], [1.176, 10.226, 5.142], [12.552, 7.062, 13.968], [0.758, 4.15, 8.61], [4.231, 3.925, 6.112], [7.459, 12.187, 6.769], [10.564, 9.866, 9.465], [7.771, 2.374, 13.236], [10.315, 13.769, 8.498], [0.653, 4.118, 6.214], [5.848, 12.498, 10.184], [4.108, 9.489, 3.587], [12.924, 3.709, 12.079], [12.621, 1.343, 0.293], [10.042, 11.392, 4.052], [6.354, 3.48, 6.854], [8.152, 12.397, 0.985], [6.227, 10.665, 12.827], [5.224, 6.673, 2.932], [8.608, 4.468, 12.596], [3.687, 11.812, 1.02], [0.937, 3.954, 0.271], [10.476, 0.283, 0.498], [10.191, 10.026, 7.161], [1.931, 12.031, 10.428], [14.071, 9.538, 11.417], [6.245, 3.282, 3.128], [9.283, 9.573, 2.765], [14.39, 13.596, 4.66], [9.483, 0.74, 12.964], [4.618, 14.177, 9.065], [12.093, 3.55, 14.305], [4.432, 8.473, 6.574], [13.075, 11.113, 2.257], [4.209, 4.611, 11.89], [8.153, 14.245, 7.686], [9.366, 1.427, 4.008], [13.008, 2.261, 3.781], [7.92, 12.439, 4.481], [2.466, 9.404, 13.457], [11.361, 6.18, 2.744], [10.917, 3.156, 3.336], [4.221, 2.235, 14.492], [9.541, 5.226, 6.072], [8.12, 7.388, 0.401], [5.164, 8.972, 8.723], [6.414, 6.958, 9.199]]}}, "run_times": ["melt and quench on a learned NEP in LAMMPS, and an anneal on PET-MAD-S 1.6, 6 runs (97 to 104 atoms): 730 to 1,143 s each on 4 vCPUs (AMD EPYC, Intel Xeon).", "r²SCAN+rVV10 relaxation in VASP, 6 runs (97 to 104 atoms): 579 to 2,562 s each on 16 vCPUs (AMD EPYC, Intel Xeon).", "r²SCAN response to a field in VASP, with no result: 133 s on 16 vCPUs (AMD EPYC).", "r²SCAN+rVV10 elastic constants in VASP, 6 runs (97 to 104 atoms): 754 to 1,351 s each on 16 vCPUs (AMD EPYC, Intel Xeon).", "HSE06 levels in VASP, 4 runs (97 to 104 atoms): 149 to 448 s each on 16 vCPUs (AMD EPYC, Intel Xeon).", "r²SCAN optical spectrum in VASP, 4 runs (97 to 104 atoms): 390 to 677 s each on 16 vCPUs (AMD EPYC, Intel Xeon).", "r²SCAN response to a field in VASP, 3 runs (97 to 103 atoms): 2,154 to 2,893 s each on 16 vCPUs (AMD EPYC).", "r²SCAN+rVV10 force constants in VASP, 2 runs (97 to 103 atoms): 722 to 818 s each on 16 vCPUs (AMD EPYC)."]}